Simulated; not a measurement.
{"formula": "Ti2O3", "space_group": "R-3c", "property": "the elastic constants, and the bulk, shear and Young's moduli", "method": {"name": "small strains, starting from the crystal as relaxed in PBEsol", "program": "our DFT code", "run_in": "PBEsol", "as_run": ["Our DFT code strained the relaxed crystal, in PBEsol."], "in_general": "The cell is strained slightly along each independent direction, its atoms are relaxed, and the elastic constants are read from the stresses, in the ground state's own method and magnetic order. The moduli are Hill's means for a dense polycrystal at 0 K. They say how a perfect crystal gives at first, and nothing of when it yields or breaks. Our DFT code, VASP or ABINIT gives the forces and stresses, and our own scripts fit the constants to them. Outside our DFT code they also relax the atoms, and they correct VASP's stress for its cutoff."}, "notes": ["Our DFT code strained the relaxed crystal, in PBEsol."], "values": {"bulk_modulus_in_GPa": 232, "shear_modulus_in_GPa": 89, "Young's_modulus_in_GPa": 237}, "structure": {"cell": {"a": 5.041, "c": 13.866}, "sites": [["Ti", "12c", 0, 0, 0.1547], ["O", "18e", 0.3118, 0, 0.25]], "relaxed_in": "PBEsol", "starting_structure": "a measured one from the Crystallography Open Database"}, "notes_on_the_results": {"notes": ["Elastic constants in GPa (atoms relaxed under strains of about 2%, x along a and y in the plane of a and b): C₁₁ = 353, C₁₂ = 181, C₁₃ = 173, C₃₃ = 331, C₄₄ = 95.8, C₁₄ = −7.3.", "A polycrystal, by Hill's mean: bulk modulus 232 GPa, shear modulus 89.1 GPa, Young's modulus 237 GPa, Poisson's ratio 0.33."]}, "run_times": {"this_calculation": ["Our DFT code, PBEsol relaxation in a fixed cell for the elastic constants, 4 runs (10 atoms, 14×14×14 k-mesh, 5 steps): 52 s to 1.7 min each on 16 vCPUs, summing to 5.2 min."]}}